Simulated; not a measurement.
{"formula": "SrGeRuO5", "space_group": "C2/c", "property": "band gap and magnetic moments under pressure", "method": {"name": "r²SCAN, from cells of slightly less and more volume with the shape and atoms relaxed, at 0 K", "program": "dft", "known_error": "In our tests of r²SCAN on nine mostly stiff crystals without moments, the gap's dE/d ln V was on average 1.0 eV from the measured one and its dE/dP 7 meV per GPa, though a soft crystal's error per GPa can be many times that, and those tests say nothing of a magnet's slopes."}, "notes": ["The remaining notes are on the crystal's structure and ground state.", "r²SCAN can choose the wrong magnetic order, or give one to a crystal that really has none."], "caution": "Some of these results are doubtful; see the notes after them.", "structure": {"cell": {"a": 6.83, "b": 9.164, "c": 7.175, "beta": 113.78}, "sites": [["Sr", "4e", 0, 0.3362, 0.25], ["Ge", "4e", 0, 0.6902, 0.25], ["Ru", "4a", 0, 0, 0], ["O", "4e", 0, 0.0543, 0.25], ["O", "8f", 0.1064, 0.2061, 0.6067], ["O", "8f", 0.1878, 0.4298, 0.9231]], "relaxed_in": "r²SCAN", "starting_structure": "a calculated one from the Alexandria database"}, "values": {"gap_slope_with_pressure_meV_per_GPa": -4.1, "gap_slope_with_log_volume_eV": 0.5, "least_direct_gap_slope_with_log_volume_eV": 0.5, "log_moment_slope_with_log_volume": 0.34, "hydrostatic_bulk_modulus_GPa": 123}, "ground_state": {"method": "r²SCAN", "program": "dft", "energy_above_hull_meV_per_atom": 18, "band_gap_eV": 0.48, "magnetic_order": "antiferromagnetic"}, "notes_on_the_results": {"notes": ["With 2% less and more volume (steps of 0.02 in ln V), and the shape and atoms relaxed, in the same magnetic order, the pressure changes by +2.56 and −2.38 GPa, which is a bulk modulus of 123 GPa. Each 1% of volume changes a by 0.45%, b by 0.26% and c by 0.36%, and the angles too.", "The r²SCAN gap changes by −11 meV when squeezed and by +10 meV when stretched, so dE/d ln V is 0.50 eV and dE/dP is −4.1 meV per GPa.", "The gap stays direct, so the least direct gap has nearly the same slope.", "The integral of the spin density's size, which is 0.18 μB per atom, changes by −0.63% when squeezed and by +0.75% when stretched, so d ln m/d ln V is 0.34.", "Its elastic constants didn't settle whether the structure is mechanically stable, and these results are for it with its symmetry kept.", "A slope of under 1 eV in the volume is within the method's error, so even its sign is unsure.", "The remaining notes are on the crystal's structure and ground state.", "Without a U, the gap in r²SCAN of a compound with moments on an open d shell can be several times too narrow.", "The ground state leaves out spin–orbit coupling, which is strong on Ru, and can change or remove the moments, and with them the order and any gap."]}, "run_times": {"this_property": ["r²SCAN relaxation in a fixed cell, 7 runs (32 atoms, 96 k-points, spin-polarised): from 37 s (2 steps) to 71 s (5 steps) on 16 vCPUs (AMD EPYC), summing to 5.9 min.", "r²SCAN single point with band energies, 3 runs (32 atoms, 96 k-points, bands at 34 k-points, spin-polarised): 29 to 43 s each on 16 vCPUs (AMD EPYC), summing to 1.8 min.", "Together these used 2.1 vCPU-hours."]}}